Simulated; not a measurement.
{"formula": "RuIr5B4", "space_group": "C2/m", "property": "electric field gradients and quadrupole couplings", "method": {"name": "r²SCAN", "program": "dft", "known_error": "These runs use's own PAW data, which differ from the ground state's."}, "notes": ["The gradients are for atoms at rest. Vzz is the tensor's principal value of largest size. A coupling is the size of eQVzz/h, for the isotope's tabulated quadrupole moment Q (Stone, IAEA, INDC(NDS)-0833, 2021). A site's number counts its element's sites in the structure's order.", "Spin–orbit coupling is left out, which can move the gradients at and beside Ir. In our tests it moved some heavy elements' by next to nothing, and Bi's in Bi₂Se₃ by over half."], "caution": "Some of these results are doubtful; see the notes after them.", "values": {"sites": {"Ru": {"Vzz_1e21_V_per_m2": 3.3, "asymmetry": 0.53, "isotope": "101Ru", "quadrupole_coupling_size_MHz": 36.7, "highest_NQR_line_MHz": 10.5}, "Ir1": {"Vzz_1e21_V_per_m2": -11.0, "asymmetry": 0.38, "Vzz_axis": "along c", "isotope": "191Ir", "quadrupole_coupling_size_MHz": 217, "highest_NQR_line_MHz": 111}, "Ir2": {"Vzz_1e21_V_per_m2": -6.1, "asymmetry": 0.06, "Vzz_axis": "at 67° to its shortest bond (to B)", "isotope": "191Ir", "quadrupole_coupling_size_MHz": 120, "highest_NQR_line_MHz": 60.2}, "Ir3": {"Vzz_1e21_V_per_m2": 6.29, "asymmetry": 0.64, "Vzz_axis": "along b", "isotope": "191Ir", "quadrupole_coupling_size_MHz": 124, "highest_NQR_line_MHz": 66.2}, "B1": {"Vzz_1e21_V_per_m2": 0.62, "asymmetry": 0.62, "isotope": "11B", "quadrupole_coupling_size_MHz": 0.604, "highest_NQR_line_MHz": 0.321}, "B2": {"Vzz_1e21_V_per_m2": 0.78, "asymmetry": 0.47, "isotope": "11B", "quadrupole_coupling_size_MHz": 0.762, "highest_NQR_line_MHz": 0.395}}}, "structure": {"cell": {"a": 15.477, "b": 2.806, "c": 5.741, "beta": 111.49}, "sites": [["Ru", "2a", 0, 0, 0], ["Ir", "2c", 0, 0, 0.5], ["Ir", "4i", 0.3291, 0, 0.3274], ["Ir", "4i", 0.3296, 0, 0.8331], ["B", "4i", 0.123, 0, 0.3713], ["B", "4i", 0.4342, 0, 0.1827]], "relaxed_in": "r²SCAN", "starting_structure": "a calculated one from the Alexandria database"}, "ground_state": {"method": "r²SCAN", "program": "dft", "energy_above_hull_meV_per_atom": 0, "magnetic_order": "none"}, "notes_on_the_results": {"notes": ["By Löwdin's projections in the DFT code, Ir1's d orbitals hold 7.76 electrons, and dxy + dx²−y² − (dxz + dyz)/2 − dz² is +0.09, with z along the axis of Vzz; Ir2's d orbitals hold 7.82 electrons, and dxy + dx²−y² − (dxz + dyz)/2 − dz² is −0.10, with z along the axis of Vzz; Ir3's d orbitals hold 7.80 electrons, and dxy + dx²−y² − (dxz + dyz)/2 − dz² is +0.06, with z along the axis of Vzz. These counts move charge from anions to cations, so they compare only between sites with like neighbours, and to about 0.03 electron. A positive imbalance makes Vzz more positive, but uneven p orbitals, which aren't counted, often outweigh it.", "The gradient at Ir1, Ir2 and Ir3 is less sure than the known error says.", "At Ru, B1 and B2, a coarser mesh of k-points may change the gradient by up to a quarter, or by 0.04 × 10²¹ V/m² where it is small."]}, "run_times": {"this_property": ["r²SCAN single point with electric field gradients (10 atoms, 3,200 k-points): 90 s on 16 vCPUs (Intel Xeon).", "r²SCAN single point with electric field gradients on a coarser k-mesh as a check (10 atoms, 1,728 k-points): 95 s on 4 vCPUs (Intel Xeon).", "r²SCAN single point (10 atoms, 784 k-points): 11 s on 16 vCPUs (AMD EPYC).", "Together these used 33 vCPU-minutes."]}}